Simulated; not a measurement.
{"formula": "Sr2CoReO6", "space_group": "R-3", "property": "relaxed structure and formation energy", "method": {"name": "r²SCAN+U (U = 2.3 eV on Co)", "program": "dft", "known_error": "On oxides and halides with a U in our tests, it missed measured formation enthalpies by 0.03 eV per atom and volumes by 1% on average. Its competing phases and elements may have used any of our builds. Put on one zero, their energies agreed within 0.13 meV per atom in nine of ten, but about one magnetic run in fifty ended in another state."}, "notes": ["A learned potential took the relaxation's first steps, and DFT finished it. No distortion of lower symmetry was looked for, except any that an order of spins or orbitals brings, so the crystal may be unstable against one.", "The values with spin–orbit coupling rest on a further run, with no atom moved and the spins started along c. All the others leave it out.", "The hull is built from a list of measured and predicted phases of these elements, in the same method. Most of those were relaxed by a learned potential and then loosely by DFT, which in a few left the potential's cell as it was.", "The energies of the metals with a U, and of O₂, F₂ and Cl₂, each have a shift that is fitted to measured formation enthalpies.", "The formation energy is relative to fcc Sr (ferromagnetic in r²SCAN, unlike the real metal; the moments lower that metal by about 8 meV per Sr atom), Co's fitted energy, hcp Re and O₂'s fitted energy.", "The magnetic orders were compared without spin–orbit coupling, which is strong on Re, and can change which is lowest.", "r²SCAN+U can choose the wrong magnetic order, or give one to a crystal that really has none.", "With a U, an order of the d orbitals can distort a crystal far more than it really does."], "caution": "Some of these results are doubtful; see the notes after them.", "values": {"formation_energy_eV_per_atom": -2.431, "energy_above_hull_meV_per_atom": 0, "band_gap_eV": 0.0, "states_at_fermi_level_per_eV_per_atom": 0.11, "unenhanced_sommerfeld_coefficient_mJ_per_K2_per_mol_of_atoms": 0.25, "density_g_per_cm3": 6.94, "volume_Å3_per_atom": 12.35, "magnetic_order": "ferrimagnetic", "kind_of_order_is_decided_in_this_method": true, "net_moment_μB_per_formula_unit": 2.0, "formation_energy_with_spin_orbit_eV_per_atom": -2.427, "band_gap_with_spin_orbit_eV": 0.0, "states_at_fermi_level_with_spin_orbit_per_eV_per_atom": 0.15, "dimensions_of_bonding": 3, "is_polar": false, "nearest_neighbours_Å": {"Re–O": 1.91, "Co–O": 2.07, "Sr–O": 2.56}, "neighbours": {"Sr": "12 O (3 at 2.56, 6 at 2.79 and 3 at 3.07 Å) [SrO₁₂ cuboctahedron]", "Co": "6 O at 2.07 Å [CoO₆ octahedron]", "Re": "6 O at 1.91 Å [ReO₆ octahedron]", "O": "1 Re at 1.91 Å, 1 Co at 2.07 Å (Re–O–Co 165°) and 4 Sr (1 at 2.56, 2 at 2.79 and 1 at 3.07 Å)"}, "shortest_distances_of_other_pairs_Å": {"Sr–Re": 3.38, "Sr–Co": 3.39, "Sr–Sr": 3.95, "Co–Re": 3.95}, "lowest_mixture_of_other_formulas": [{"formula": "Sr4CoRe2O12", "space_group": "R-3m", "share_of_atoms": 0.95, "formation_energy_eV_per_atom": -2.554, "structure_is_from": "our own calculations"}, {"formula": "Co", "share_of_atoms": 0.05}], "energy_above_that_mixture_meV_per_atom": -5}, "measured": ["The calculation began from the structure of COD 4031263 (European Journal of Inorganic Chemistry, page 588, 2008).", "Measured on Sr2CoReO6 (I4/m): volume 12.30 Å³/atom (diffraction)."], "structure": {"cell": {"a": 5.625, "c": 13.525}, "sites": [["Sr", "6c", 0, 0, 0.2504], ["Co", "3a", 0, 0, 0], ["Re", "3b", 0, 0, 0.5], ["O", "18f", 0.0135, 0.4615, 0.2465]], "relaxed_in": "r²SCAN+U (U = 2.3 eV on Co)", "before_relaxation": {"source": "a measured one from the Crystallography Open Database", "space_group": "I4/m", "cell": {"a": 5.563, "c": 7.952}, "sites": [["Sr", "4d", 0, 0.5, 0.25], ["Co", "2a", 0, 0, 0], ["Re", "2b", 0, 0, 0.5], ["O", "4e", 0, 0, 0.2575], ["O", "8h", 0.2282, 0.2897, 0]]}}, "notes_on_the_results": {"notes": ["The states at the Fermi level are averaged over about 0.1 eV. Its bands overlap so little that this average may be what gives it most of them, so they and the Sommerfeld coefficient are only rough.", "The crystal's relaxation began in space group I4/m with 10 atoms in the primitive cell, and didn't keep that symmetry.", "Through its 12 O, Sr shares faces with 6 Sr, 4 Co and 4 Re, and corners with 12 Sr. Through its 6 O, Co shares faces with 8 Sr, and corners with 6 Re. Through its 6 O, Re shares faces with 8 Sr, and corners with 6 Co.", "Another structure of this formula, one from the Materials Project in space group P2_1/c, is level with the crystal, and has nearly the same volume.", "The lowest calculated mixture of competing phases rests on the fitted energy of Co, with which that metal's compounds are usually off by 0.1 eV for each of its atoms, and seldom by over 0.3. Alloys and other metal-rich compounds of Co are left out in r²SCAN+U, and one of them might lower the mixture.", "Occupations of the d shells' natural orbitals, out of 1 for each spin, with U = 2.3 eV on Co: Co, majority 1.00, 0.99 × 4 and minority 0.98 × 2, 0.11 × 2, 0.10.", "The electrons with a U may settle in several states, and this is the lowest that a search found in this cell. The orbitals with a U have less symmetry than the starting structure, and the atoms were free to follow.", "Any gap is under 0.05 eV, as the valence and conduction bands touch or nearly do. They are at most 0.03 eV apart.", "With spin–orbit coupling any gap is at most 0.01 eV.", "The crystal comes out as a metal with its U, which suits insulators: a U favours moments, and an order of charges or orbitals that would open a gap can be missed."]}, "run_times": {"relaxation_and_ground_state": ["r²SCAN+U single point, 2 runs (10 atoms, 4×4×4 k-mesh, spin-polarised): 11 to 17 s each on 4 vCPUs (AMD EPYC).", "r²SCAN+U search for the lowest filling of the orbitals, 4 runs (spin-polarised, light settings): from 21 s (10 atoms, 3×3×3 k-mesh) to 3.0 min (20 atoms, 12 k-points) on 4 vCPUs (AMD EPYC), summing to 5.6 min.", "r²SCAN+U single point, 8 runs (10 atoms): from 10 s (48 k-points, spin-polarised, light settings) to 24 s (4×4×4 k-mesh, spin-polarised) on 4 vCPUs (AMD EPYC), summing to 2.2 min.", "r²SCAN+U single point, 10 runs (spin-polarised, light settings): from 11 s (10 atoms, 210 k-points) to 47 s (40 atoms, 54 k-points) on 16 vCPUs (AMD EPYC), summing to 4.1 min.", "r²SCAN+U relaxation, 11 runs (spin-polarised): from 44 s (10 atoms, 9×9×9 k-mesh, 2 steps) to 2.2 min (20 atoms, 405 k-points, 2 steps) on 16 vCPUs (AMD EPYC), summing to 14 min.", "r²SCAN+U single point, 2 runs (20 atoms, 36 k-points, spin-polarised): 16 to 18 s each on 16 vCPUs (AMD EPYC).", "r²SCAN+U relaxation (20 atoms, 150 k-points, spin-polarised, 16 steps): 3.2 min on 16 vCPUs (AMD EPYC).", "r²SCAN+U single point with band energies, 2 runs (10 atoms, 810 k-points, spin-polarised): 38 s (bands at 66 k-points) and 47 s (bands at 871 k-points) on 16 vCPUs (AMD EPYC).", "r²SCAN+U single point with density of states (10 atoms, 150 k-points, 1,200-point k-mesh for the density of states, spin-polarised): 38 s on 16 vCPUs (AMD EPYC).", "r²SCAN+U+SOC single point with density of states (10 atoms, 150 k-points, 1,200-point k-mesh for the density of states): 7.3 min on 16 vCPUs (Intel Xeon).", "r²SCAN+U+SOC single point with band energies (10 atoms, 150 k-points, bands at 14 k-points): 78 s on 16 vCPUs (AMD EPYC).", "Together these used 9.1 vCPU-hours."]}}